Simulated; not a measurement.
{"formula": "Ba4Co6F19", "space_group": "C2", "property": "magnetic ground state among collinear orders", "method": {"name": "r²SCAN+U (U = 2.3 eV on Co)", "program": "dft", "known_error": "On oxides and halides with a U in our tests, it told rightly whether a magnet has a net moment or is an antiferromagnet in 158 of 184, missed measured ordered moments by 0.3 μB on average, and gave an order to 10 of 11 that really have none. Its competing phases and elements may have used any of our builds. Put on one zero, their energies agreed within 0.13 meV per atom in nine of ten, but about one magnetic run in fifty ended in another state."}, "notes": ["The moments are spins alone, and a site's is that within a sphere whose radius is about 0.4 of its atom's shortest bond.", "A label such as Co4 counts that element's sites, in the structure's order.", "In our tests on five chlorides and bromides, the gap in r²SCAN with a U was up to 1.5 eV too narrow. We have tested no fluoride, whose gap may be several eV too narrow.", "With a U, an order of the d orbitals can distort a crystal far more than it really does."], "caution": "Some of these results are doubtful; see the notes after them.", "structure": {"cell": {"a": 13.313, "b": 9.456, "c": 9.352, "beta": 134.47}, "sites": [["Ba", "4c", 0.1666, 0, 0.5], ["Ba", "4c", 0.1667, 0.3332, 0.8343], ["Co", "2a", 0, 0.0038, 0], ["Co", "2a", 0, 0.327, 0], ["Co", "4c", 0.0019, 0.6704, 0.1402], ["Co", "4c", 0.1579, 0.6666, 0.6569], ["F", "2b", 0, 0.1677, 0.5], ["F", "2b", 0, 0.5162, 0.5], ["F", "2b", 0, 0.817, 0.5], ["F", "4c", 0.0003, 0.1661, 0.1484], ["F", "4c", 0.0415, 0.453, 0.2088], ["F", "4c", 0.0468, 0.8844, 0.8754], ["F", "4c", 0.1662, 0.6283, 0.8764], ["F", "4c", 0.1691, 0.7097, 0.4565], ["F", "4c", 0.1758, 0.6591, 0.174], ["F", "4c", 0.2115, 0.3342, 0.171], ["F", "4c", 0.2119, 0.9976, 0.254]], "relaxed_in": "r²SCAN+U (U = 2.3 eV on Co)", "starting_structure": "a calculated one from the Alexandria database"}, "values": {"magnetic_order": "ferrimagnetic", "kind_of_order_is_decided_in_this_method": true, "net_moment_μB_per_formula_unit": 1.0, "magnetisation_T": 0.028, "site_moments_μB": {"Co4": 2.63, "Co2": 2.63, "Co1": -2.61, "Co3": -2.31, "F9": -0.03, "F2": 0.06, "F3": 0.06, "F6": -0.04, "F10": 0.06}, "list_of_orders_from_another_structure_or_filling": [{"order": "spins opposed in none of the Co–Co pairs at 3.00 Å and all at 3.55 Å", "energy_meV_per_magnetic_atom": -3.4}, {"order": "the ground state's order (spins opposed in 1/3 of the Co–Co pairs at 3.00 Å and 2/3 at 3.55 Å)", "energy_meV_per_magnetic_atom": -3.2}, {"order": "spins opposed in 1/3 of the Co–Co pairs at 3.00 Å and 1/3 at 3.55 Å", "energy_meV_per_magnetic_atom": -2.7}, {"order": "spins opposed in none of the Co–Co pairs at 3.00 Å and 2/3 at 3.55 Å", "energy_meV_per_magnetic_atom": -2.2}, {"order": "parallel spins", "energy_meV_per_magnetic_atom": 0}, {"order": "spins opposed in all of the Co–Co pairs at 3.00 Å and half at 3.55 Å", "energy_meV_per_magnetic_atom": 11.7}]}, "ground_state": {"method": "r²SCAN+U", "program": "dft", "energy_above_hull_meV_per_atom": 48}, "notes_on_the_results": {"notes": ["By their coarse meshes of k-points, the list's energies can be several meV off.", "The runs in the list of orders had another structure, spin state or filling of the orbitals than the ground state, so their energies don't measure the coupling of its spins.", "The crystal's relaxation began in space group I23 with 29 atoms in the primitive cell, and didn't keep that symmetry.", "The lowest calculated mixture of competing phases rests on the fitted energy of Co, with which that metal's compounds are usually off by 0.1 eV for each of its atoms, and seldom by over 0.3. Alloys and other metal-rich compounds of Co are left out in r²SCAN+U, and one of them might lower the mixture.", "Spins are parallel out to 3.00 Å, and opposed in all of the Co1–Co2 pairs at 3.06 Å and in none of the Co1–Co3 pairs at 3.41 Å.", "This is the lowest state found from 14 collinear starts. The list's distances and energies, per Co, are from rougher runs with fewer k-points, on the structure to which parallel spins first relaxed. With the two compared states relaxed and with the full k-points, this state lies 2.3 meV per Co below parallel spins. The order that is lowest in the list has no final run to set against this one, so the pattern of the opposed spins is in doubt. The list leaves out further states, from −1.1 up.", "Parallel spins gain 56 meV per Co by a distortion that changes the crystal's symmetry, to which an opposed order led, and the comparison allows for that.", "The electrons with a U may settle in several states, and this is the lowest that a search found in this cell. The orbitals with a U have less symmetry than the starting structure, and the atoms were free to follow."]}}